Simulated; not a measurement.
{"formula": "V8Zn", "space_group": "I4/mmm", "property": "magnetic moments under pressure", "method": {"name": "r²SCAN, from cells of slightly less and more volume with the shape and atoms relaxed, at 0 K", "program": "dft", "known_error": "In our tests of r²SCAN on three strongly magnetic metals, the net moment's fall with pressure was within 12% of the measured one in two of them, but three times too small in YFe₂, and in 29 crystals whose d ln m/d ln V was 1 or more, another meta-GGA found no magnetic order in half, and typically differed by a factor of two in the rest."}, "caution": "The crystal's structure or ground state is in some doubt; see the notes after the results.", "structure": {"cell": {"a": 8.881, "c": 3.077}, "sites": [["V", "8h", 0.33, 0.33, 0], ["V", "8i", 0.3345, 0, 0], ["Zn", "2a", 0, 0, 0]], "relaxed_in": "r²SCAN", "starting_structure": "a calculated one from the Alexandria database"}, "values": {"log_moment_slope_with_log_volume": 12.7, "hydrostatic_bulk_modulus_GPa": 132}, "ground_state": {"method": "r²SCAN", "program": "dft", "energy_above_hull_meV_per_atom": 13, "magnetic_order": "antiferromagnetic"}, "notes_on_the_results": {"notes": ["With 2% less and more volume (steps of 0.02 in ln V), and the shape and atoms relaxed, in the same magnetic order, the pressure changes by +2.83 and −2.43 GPa, which is a bulk modulus of 132 GPa. Each 1% of volume changes a by 0.38% and c by 0.23%.", "The integral of the spin density's size, which is 0.58 μB per atom, changes by −25.58% when squeezed and by +25.12% when stretched, so d ln m/d ln V is 12.67.", "The remaining notes are on the crystal's structure and ground state.", "DFT often gives a metal weak moments that the real one lacks, so this one's may not be real.", "In its magnetic order, a distortion strains the crystal by up to 0.6%, which is averaged out in the structure that is given."]}, "run_times": {"this_property": ["r²SCAN relaxation in a fixed cell, 11 runs (18 atoms, 384 k-points, spin-polarised): from 86 s (2 steps) to 3.5 min (4 steps) on 16 vCPUs (AMD EPYC), summing to 27 min."]}}